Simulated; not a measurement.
{"formula": "NdCr2B6", "space_group": "Immm", "property": "magnetic moments under pressure", "method": {"name": "r²SCAN, from cells of slightly less and more volume with the shape and atoms relaxed, at 0 K", "program": "our DFT code", "known_error": "In our tests of r²SCAN on three strongly magnetic metals, the net moment's fall with pressure was within 12% of the measured one in two of them, but three times too small in YFe₂, and in 29 crystals whose d ln m/d ln V was 1 or more, another meta-GGA found no magnetic order in half, and typically differed by a factor of two in the rest; none of those tests used our PAW files with 4f in the core."}, "notes": ["The remaining notes are on the crystal's structure and ground state.", "Nd is calculated as trivalent, with its 4f electrons held in the core, so their moment and levels are left out. Its PAW file is pslibrary's, regenerated with an added f projector that was set by agreement with VASP.", "r²SCAN puts the magnetic metals Cr, Fe and Co too low in energy beside many of their compounds, so one that has been made can seem unstable, most of all where that element is among its competing phases.", "r²SCAN can give a metal moments that are too large, or that the real one lacks, and can choose the wrong order."], "values": {"log_moment_slope_with_log_volume": 5.08, "hydrostatic_bulk_modulus_GPa": 200}, "structure": {"cell": {"a": 3.117, "b": 6.612, "c": 8.316}, "sites": [["Nd", "2a", 0, 0, 0], ["Cr", "4j", 0.5, 0, 0.3453], ["B", "4h", 0, 0.1383, 0.5], ["B", "8l", 0, 0.2344, 0.3024]], "relaxed_in": "r²SCAN", "starting_structure": "a calculated one from the Materials Project"}, "ground_state": {"method": "r²SCAN", "program": "our DFT code", "energy_above_hull_meV_per_atom": 21, "magnetic_order_without_4f_moments": "antiferromagnetic"}, "notes_on_the_results": {"notes": ["With 2% less and more volume (steps of 0.02 in ln V), and the shape and atoms relaxed, in the same magnetic order, the pressure changes by +4.16 and −3.83 GPa, which is a bulk modulus of 200 GPa. Each 1% of volume changes a by 0.37%, b by 0.38% and c by 0.25%.", "The integral of the spin density's size, which is 0.34 μB per atom, changes by −10.48% when squeezed and by +9.82% when stretched, so d ln m/d ln V is 5.08."]}, "run_times": {"this_property": ["Our DFT code, r²SCAN relaxation in a fixed cell, 7 runs (18 atoms, 504 k-points, spin-polarised): from 36 s (1 step) to 70 s (4 steps) on 16 vCPUs (AMD EPYC), summing to 6.6 min."]}}